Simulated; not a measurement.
{"formula": "Ge2SiSe6", "space_group": "C2/c", "property": "electronic permittivity and Born charges", "method": {"name": "HSE06 perturbation theory, with the ions held, on the structure from r²SCAN+rVV10", "program": "dft", "known_error": "In our tests of HSE06 on 19 crystals without moments, the electronic permittivity was typically 2% from the measured one, and at worst 35% too low."}, "notes": ["The indices and the reflectance, at normal incidence, hold well below the gap and above the vibrations, and the polarisability is by Clausius and Mossotti's relation. A single permittivity is a mean over directions, and the single index and the reflectance follow from the mean electronic permittivity. The principal indices are listed lowest first, and the birefringence is their spread.", "Tensors have x along a and y in the plane of a and b, and a Born tensor is that of the atom at its site's listed position, with a row for each direction of the field. An element's sites are numbered in the structure's order.", "The structure's stability wasn't tested in HSE06.", "The remaining notes are on the crystal's structure and ground state.", "The gap in r²SCAN+rVV10 is typically 20 to 30% too narrow, by our tests."], "caution": "Some of these results are doubtful; see the notes after them.", "structure": {"cell": {"a": 13.059, "b": 13.3, "c": 6.125, "beta": 115.54}, "sites": [["Ge", "8f", 0.2129, 0.0855, 0.3694], ["Si", "4e", 0, 0.301, 0.25], ["Se", "8f", 0.0974, 0.4013, 0.5819], ["Se", "8f", 0.1134, 0.2216, 0.1092], ["Se", "8f", 0.1529, 0.0737, 0.6799]], "relaxed_in": "r²SCAN+rVV10", "starting_structure": "a calculated one from the Alexandria database"}, "values": {"electronic_permittivity": 6.57, "refractive_index": 2.56, "principal_refractive_indices": [2.503, 2.559, 2.626], "birefringence": 0.122, "reflectance_below_the_gap": 0.192, "electronic_polarisability_Å3_per_formula_unit": 37.2, "electronic_permittivity_tensor": [[6.81, 0, 0.22], [0, 6.55, 0], [0.22, 0, 6.35]], "born_charges_e": [{"site": "Ge", "mean": 2.86, "tensor": [[3.12, -1.02, 0.21], [1.09, 2.79, -0.5], [0.27, 0.48, 2.67]]}, {"site": "Si", "mean": 2.8, "tensor": [[3.13, 0, 0.67], [0, 2.87, 0], [0.37, 0, 2.41]]}, {"site": "Se1", "mean": -1.54, "tensor": [[-2.04, -0.46, -0.72], [-0.63, -1.05, -0.49], [-0.76, -0.57, -1.53]]}, {"site": "Se2", "mean": -1.37, "tensor": [[-1.65, 0.88, -0.24], [0.6, -1.68, 0.23], [-0.16, 0.2, -0.79]]}, {"site": "Se3", "mean": -1.34, "tensor": [[-0.99, -0.22, 0.42], [-0.15, -1.49, 0.52], [0.47, 0.59, -1.55]]}]}, "ground_state": {"method": "r²SCAN+rVV10", "program": "dft", "energy_above_hull_meV_per_atom": 51, "magnetic_order": "none"}, "notes_on_the_results": {"notes": ["Where the gap without exact exchange is narrow or closed, as it is here, HSE06's electronic permittivity can be far off."]}, "run_times": {"this_property": ["HSE06 single point (18 atoms, 18 k-points): 31 s on 16 vCPUs (AMD EPYC).", "HSE06 DFPT permittivity and Born charges with their ground state (18 atoms, 18 k-points, further k-points of its own for the field's response): 7.2 min on 32 vCPUs (AMD EPYC).", "Together these used 4.0 vCPU-hours."]}}